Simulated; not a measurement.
{"formula": "AuAsS", "space_group": "Pca2_1", "property": "point defect", "of": {"defect": "F on S's site"}, "method": {"name": "HSE06 supercell at one k-point, with the atoms held where r²SCAN+rVV10 left them after a search in PBEsol, and corrected for its size", "program": "VASP 6.6.1, with our DFT code for the band gap and the permittivities, and pydefect 0.10.1 for the correction", "known_error": "Twenty donors' levels were 0.13 eV from measured ones on average, but the eight deeper than 0.1 eV were 0.3 off and the worst 1.2."}, "notes": ["Charges from +1 to −3 were calculated, in a supercell of 48 atoms whose images lie 11.3 Å apart. There, at one mean-value k-point, away from Γ, VASP relaxed 20 defect structures with PBEsol, and then, with r²SCAN+rVV10, the best at each charge that the defect held. A relaxation stops, often at its first step in the second functional, once it is predicted to gain under 4 meV more in the first or 8 meV in the second, and that gain is counted. One that runs out of steps may have up to 50 meV left. The size correction (after Kumagai and Oba) uses a static permittivity of 9 to 21 by axis.", "Only the nearest neighbours are listed, so longer bonds may be left out."], "caution": "Some of these results are doubtful; see the notes after them.", "structure": {"cell": {"a": 7.948, "b": 5.825, "c": 5.666}, "sites": [["Au", "4a", 0.0016, 0.2494, 0], ["As", "4a", 0.0988, 0.1393, 0.4011], ["S", "4a", 0.0871, 0.6406, 0.1033]], "relaxed_in": "r²SCAN+rVV10", "starting_structure": "a calculated one from the Alexandria database"}, "values": {"host_band_gap_eV": 0.84, "stable_charges": [1, 0, -1], "transition_levels": [{"charges": "+1/0", "above_valence_band_eV": 0.43, "below_conduction_band_eV": 0.41}, {"charges": "0/-1", "above_valence_band_eV": 0.51, "below_conduction_band_eV": 0.33}]}, "ground_state": {"method": "r²SCAN+rVV10", "program": "our DFT code", "energy_above_hull_meV_per_atom": 5, "magnetic_order": "none"}, "notes_on_the_results": {"notes": ["VASP then ran HSE06 on five of the defect's structures and on the perfect cell, with the atoms held. Those are the states that were stable in r²SCAN or might become so, and the hybrid hasn't tested any other charge. The valence-band top is the perfect cell's highest level, moved by r²SCAN's step from its k-point to the true top, and the gap of 0.8 eV is HSE06's by our DFT code. These values leave out spin–orbit coupling, which hardly changes the ground state's gap.", "As the Fermi level rises through the gap, the defect's charge goes from +1 to 0, then −1. (+1/0) lies 0.43 eV above the valence-band top and 0.41 eV below the conduction-band bottom. (0/−1) lies 0.51 eV above the valence-band top and 0.33 eV below the conduction-band bottom.", "Counting from the valence-band top, the study from r²SCAN+rVV10's energies, in the same gap, has (+1/−1) at 0.47 eV.", "At a charge of +1, it has 1 As at 1.90 Å and 2 Au at 2.50 to 2.56 Å, where S had 1 As at 2.27 Å and 2 Au at 2.44 Å, and lies 0.4 Å off the site. At a charge of 0, with one unpaired electron and 48% of the atoms' spin on two As, one S and two Au, it has 1 As at 1.83 Å, where S had 1 As at 2.27 Å and 2 Au at 2.44 Å (of which 2 Au are now 2.85 to 3.20 Å away), and lies 0.7 Å off the site. At a charge of −1, it has 1 As at 1.84 Å, where S had 1 As at 2.27 Å and 2 Au at 2.44 Å (of which 2 Au are now 2.75 to 3.31 Å away), and lies 0.7 Å off the site.", "At a charge of −3 at least one starting structure didn't settle, or rearranged the whole cell, and is left out.", "The charge 0 is stable by only 0.04 eV, which is within this method's error, so it may not be stable at all.", "The remaining notes are on the crystal's structure and ground state.", "At its size, the gap in r²SCAN+rVV10 is typically 20 to 40% too narrow, by our tests, and can be under half the real one."]}, "run_times": {"this_property": ["Our DFT code, r²SCAN single point, 2 runs (12 atoms): 13 s (36 k-points) and 23 s (150 k-points) on 4 vCPUs (AMD EPYC).", "Our DFT code, r²SCAN single point with band energies (12 atoms, 96 k-points, bands at 116 k-points): 12 s on 16 vCPUs (AMD EPYC).", "Our DFT code, r²SCAN single point with band energies, 6 runs (12 atoms): from 18 s (96 k-points, bands at 10 k-points) to 25 s (96 k-points, bands at 22 k-points) on 4 vCPUs (AMD EPYC), summing to 2.0 min.", "Our DFT code, HSE06 single point with band energies (12 atoms, 64 k-points, bands at 4 k-points): 2.4 min on 16 vCPUs (AMD EPYC).", "Our DFT code, r²SCAN DFPT Γ-point phonons, permittivity and Born charges with their ground state (12 atoms, 96 k-points, further k-points of its own for the field's response): 2.0 min on 16 vCPUs (AMD EPYC).", "pydefect, finite-size charge corrections, 26 runs: 2 to 5 s each on 4 vCPUs, summing to 59 s.", "Its runs, timed or not, include those on the perfect crystal, and the semilocal search for the defect's structures."]}}